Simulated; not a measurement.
{"material": "amorphous SiO₂/largely crystalline HfO₂ with an oxide layer of 50% Eu and 50% Lu, at 10.9×10¹⁴ cations/cm²", "family": "thinner and thicker dipole layers between amorphous silica and largely crystalline hafnia", "design": {"dopant": "Eu", "codopant": "Lu", "share": 50, "cations": 12}, "added_cations_1e14_per_cm2": {"Eu": 5.44, "Lu": 5.44}, "method": "Learned potentials made this structure. NEP89 quenched the two films, and PET-MAD relaxed them, and then, with every mass set to 25 u, melted the middle of the stack at 5000 K, held it at 3200 K for 4.5 ps, cooled it to 1400 K in 9 ps and then to 100 K, and relaxed it. r²SCAN in VASP at 420 eV (PAW, Γ point, dipole correction) then relaxed it for up to 12 steps, towards 0.12 eV/Å. Atoms tagged 0 stayed where the potentials put them, and those tagged 2 moved as one body. A threshold shift is the vacuum step of a blank, which is the same stack with a layer of HfO₂, less this stack's. The learned potential is poor for open 4f shells, so it melted Y in place of Eu, and only the DFT relaxation tells the two apart. There Eu is trivalent, with its 4f electrons held in the core, so their levels are left out of the gap. Our DFT code has no PAW file of Eu, Gd or Yb with 4f in the core, so VASP calculated these cells. The undoped ones are our DFT code's. The blank's layer has as many cations as this one. What HSE06 adds to the blank is taken from a blank with eight. No cell was tested for whether bonds still join the silica to the hafnia.", "check_against_measurements": "At this dose the method failed its check. With La, Al and Y, mean shifts from the blank were 0.37 V off, where predicting no shift gives 0.29, though the three came out in the measured order. From the stack with no layer, which wasn't the check's zero, they were 0.20 V off. The measured values were interpolated or scaled from other doses, and the other elements and quantities are unchecked at this one. No measured shift was compared for Eu. No measured shift was compared for Lu.", "limits": "There is no silicon channel, gate metal or fixed charge, and the layer was put at the interface by hand. The potentials have no explicit long-range electrostatics. PET-MAD's energies favour large dipoles more than r²SCAN's do, so it probably exaggerates differences between layers. The slab's free faces can set its gap. The melt's height is fixed by an assumed volume for each oxide, which the added thickness mostly repeats.", "note": "This is one small glass. Its step scatters from glass to glass by 0.6 to 1.2 V, depending on the layer, so only the mean of many is a prediction. A state's shares are of its weight inside VASP's PAW spheres, and another division would give other shares.", "zero_of_the_shifts": "The blank only adds HfO₂ to HfO₂, which should shift nothing, yet its vacuum step lies 0.41 ± 0.05 V from that of the stack with no layer, for an unknown cause. So the zero of these shifts is unsure by about that much, and those from the blank were mostly more negative than the measured ones.", "threshold_shift_of_all_cells_V": {"mean": -0.545, "standard_error": 0.083, "cells": 128, "mean_from_the_stack_with_no_layer": -0.135}, "r2SCAN": {"vacuum_step_hafnia_less_silica_eV": -2.61, "slab_gap_eV": 2.767, "highest_filled_state_shares": {"O": 0.92, "Si": 0.0, "Hf": 0.0, "Lu": 0.05, "Eu": 0.03}, "lowest_empty_state_shares": {"O": 0.16, "Si": 0.0, "Hf": 0.83, "Lu": 0.0, "Eu": 0.02}, "threshold_shift_V": 0.539, "largest_force_left_eV_per_angstrom": 0.245, "dopants": {"Eu": {"effective_coordination_number": 5.26, "oxygen_bond_angstrom": 2.29, "share_of_its_oxygens_on_Si": 0.21, "share_of_its_oxygens_on_Hf": 0.71}, "Lu": {"effective_coordination_number": 5.17, "oxygen_bond_angstrom": 2.181, "share_of_its_oxygens_on_Si": 0.42, "share_of_its_oxygens_on_Hf": 0.46}}, "Si_O_Si_bridges": 43, "oxygens_on_one_Si": 10, "O_O_bonds": 0}, "structure_from_the_learned_potentials": {"cell_angstrom": [10.5, 10.5, 31.0], "elements": "O O O Si O O Si Si O O O O O O Si O O Si Si O O O Si O O Si Si Si Si O O O Si Si O O O O O O O O O Si O Si O O O O O O Si Si Si O Si O Si O Si O O Si O Si Si O O O O O O O Hf Hf O O O Hf O O O Hf O Hf Hf O O O O Hf O Hf O O Hf O Hf O Hf O O Hf O Hf O O O O O O Hf O O O O Hf Hf Hf O O O O O Hf O Hf O O O Hf Hf Hf O O Hf O Hf O O O O O Lu O O O Lu O O Lu O O Eu O Eu Eu Eu O Eu O O O O O O Lu Lu Eu Lu O O O", "tags": "010101000100110001111001111100000010100001110011001100111000000011110011212111122111122221111111211112222122122221112211222111121211211221221121111111111111111111111111111111", "positions_angstrom": [[1.491, 1.993, 9.015], [0.351, 3.62, 12.475], [9.067, 2.102, 5.509], [6.007, 9.6, 10.812], [9.126, 8.83, 7.666], [2.199, 4.49, 10.321], [10.117, 4.784, 8.39], [3.852, 3.66, 6.678], [1.049, 8.034, 7.733], [5.193, 8.315, 10.318], [8.272, 7.332, 5.666], [5.706, 0.946, 8.236], [7.333, 2.02, 10.099], [0.382, 10.115, 9.297], [5.2, 6.271, 7.292], [8.322, 10.027, 5.471], [3.523, 3.583, 8.238], [1.103, 0.794, 10.138], [0.343, 2.057, 12.94], [1.531, 1.721, 14.006], [6.415, 7.256, 14.014], [2.605, 4.09, 5.765], [10.39, 8.672, 8.669], [2.476, 0.268, 10.882], [9.833, 5.98, 12.002], [7.016, 2.917, 11.474], [7.291, 8.456, 13.317], [9.802, 4.447, 11.534], [1.323, 4.971, 6.14], [8.034, 4.657, 5.863], [4.728, 7.453, 6.286], [4.507, 6.543, 8.74], [7.152, 0.854, 8.987], [3.943, 8.838, 6.582], [2.617, 7.853, 10.289], [4.949, 4.838, 6.588], [10.06, 4.534, 9.943], [9.481, 3.463, 7.686], [6.614, 1.457, 5.79], [8.233, 0.871, 7.768], [0.058, 4.29, 5.4], [7.229, 9.932, 9.8], [3.304, 8.734, 12.85], [3.94, 7.914, 9.386], [1.112, 4.947, 7.768], [1.286, 8.006, 6.121], [0.252, 1.27, 11.476], [3.597, 2.531, 10.577], [4.82, 10.1, 6.156], [6.773, 6.34, 7.553], [6.783, 2.019, 12.841], [9.915, 7.814, 9.994], [9.26, 3.594, 6.069], [5.319, 1.043, 6.645], [2.551, 3.214, 9.459], [2.936, 6.361, 12.376], [3.794, 1.129, 11.343], [9.29, 6.03, 7.751], [9.034, 8.709, 6.042], [0.013, 8.662, 5.392], [8.076, 6.075, 6.67], [2.578, 8.879, 5.732], [1.52, 6.485, 5.643], [8.101, 0.973, 6.145], [6.401, 9.386, 12.35], [2.388, 7.8, 11.899], [9.9, 7.537, 11.612], [0.811, 8.11, 12.191], [3.565, 8.89, 8.161], [4.25, 2.17, 6.249], [5.062, 0.378, 10.755], [5.826, 3.95, 11.254], [6.884, 5.402, 24.901], [7.222, 4.262, 21.744], [4.172, 5.639, 25.001], [4.503, 8.924, 21.36], [7.125, 1.273, 18.3], [0.368, 10.223, 21.536], [9.61, 3.388, 20.681], [4.289, 1.736, 25.04], [8.196, 0.287, 25.043], [4.014, 1.447, 12.903], [2.615, 4.17, 21.862], [9.272, 8.633, 21.179], [8.326, 10.266, 20.445], [6.954, 7.329, 24.215], [1.39, 3.595, 23.432], [5.251, 7.352, 25.434], [10.47, 3.519, 25.02], [4.508, 5.751, 19.399], [3.745, 1.484, 15.818], [0.486, 3.347, 18.887], [5.464, 7.18, 21.176], [1.434, 0.108, 19.354], [8.312, 1.362, 22.662], [0.251, 5.553, 19.756], [9.547, 9.109, 24.836], [2.725, 6.932, 21.737], [3.987, 5.481, 21.302], [2.166, 7.283, 18.175], [9.699, 1.384, 21.093], [8.013, 8.087, 25.608], [8.3, 6.212, 23.07], [9.163, 5.138, 24.595], [5.68, 1.985, 23.608], [8.476, 10.398, 18.267], [2.703, 2.145, 23.959], [4.883, 5.426, 23.186], [1.38, 9.891, 17.444], [2.318, 5.051, 24.438], [2.967, 0.028, 25.2], [8.472, 9.042, 23.126], [6.374, 3.907, 23.453], [5.17, 7.365, 17.334], [3.261, 9.543, 22.899], [5.243, 9.115, 19.42], [10.246, 6.798, 25.081], [4.162, 8.965, 24.67], [6.137, 7.144, 19.151], [0.431, 0.915, 15.784], [4.62, 3.686, 25.515], [5.48, 0.046, 25.161], [8.008, 3.326, 24.499], [0.986, 9.769, 14.878], [0.132, 7.251, 21.824], [9.068, 5.267, 21.356], [8.263, 6.9, 20.303], [9.374, 1.83, 24.377], [4.582, 3.944, 16.565], [0.195, 0.381, 24.988], [1.337, 1.933, 20.234], [3.388, 2.493, 17.531], [6.816, 0.146, 23.535], [1.419, 7.322, 20.07], [7.6, 8.544, 18.112], [2.866, 7.379, 24.896], [1.676, 0.249, 23.467], [2.648, 9.1, 20.179], [1.282, 6.856, 23.689], [5.787, 8.8, 23.267], [0.335, 1.895, 22.883], [10.449, 5.014, 22.959], [0.824, 8.825, 23.804], [3.432, 0.697, 18.692], [7.742, 1.081, 14.49], [2.536, 6.383, 15.594], [9.986, 1.019, 19.04], [9.666, 1.651, 14.02], [3.886, 4.549, 11.685], [5.022, 2.835, 18.818], [7.63, 9.367, 14.64], [3.521, 5.684, 17.373], [3.635, 8.856, 15.605], [4.388, 4.71, 13.758], [5.496, 0.954, 19.67], [8.634, 8.153, 12.435], [3.032, 10.428, 14.241], [9.23, 6.101, 18.174], [1.098, 7.965, 16.104], [2.279, 4.136, 18.28], [3.674, 9.084, 17.713], [7.102, 5.698, 17.932], [8.397, 3.735, 11.764], [9.35, 3.942, 17.895], [9.104, 0.43, 16.412], [9.486, 7.184, 16.348], [5.566, 0.14, 21.667], [6.702, 3.437, 17.548], [4.033, 6.88, 14.172], [7.277, 7.646, 16.12], [4.94, 2.881, 14.54], [10.465, 8.603, 19.479], [6.767, 2.522, 15.656], [1.248, 2.091, 17.276]]}, "structure_after_r2SCAN": {"cell_angstrom": [10.5, 10.5, 31.0], "elements": "O O O Si O O Si Si O O O O O O Si O O Si Si O O O Si O O Si Si Si Si O O O Si Si O O O O O O O O O Si O Si O O O O O O Si Si Si O Si O Si O Si O O Si O Si Si O O O O O O O Hf Hf O O O Hf O O O Hf O Hf Hf O O O O Hf O Hf O O Hf O Hf O Hf O O Hf O Hf O O O O O O Hf O O O O Hf Hf Hf O O O O O Hf O Hf O O O Hf Hf Hf O O Hf O Hf O O O O O Lu O O O Lu O O Lu O O Eu O Eu Eu Eu O Eu O O O O O O Lu Lu Eu Lu O O O", "tags": "010101000100110001111001111100000010100001110011001100111000000011110011212111122111122221111111211112222122122221112211222111121211211221221121111111111111111111111111111111", "positions_angstrom": [[1.491, 1.993, 9.015], [0.387, 3.634, 12.485], [9.067, 2.102, 5.509], [6.01, 9.574, 10.757], [9.126, 8.83, 7.666], [2.179, 4.423, 10.382], [10.117, 4.784, 8.39], [3.852, 3.66, 6.678], [1.049, 8.034, 7.733], [5.156, 8.305, 10.318], [8.272, 7.332, 5.666], [5.706, 0.946, 8.236], [7.386, 1.975, 10.12], [0.391, 10.1, 9.317], [5.2, 6.271, 7.292], [8.322, 10.027, 5.471], [3.523, 3.583, 8.238], [1.116, 0.796, 10.119], [0.411, 2.062, 12.904], [1.623, 1.706, 13.943], [6.532, 7.107, 13.675], [2.605, 4.09, 5.765], [10.39, 8.672, 8.669], [2.502, 0.296, 10.878], [9.729, 5.948, 12.012], [7.06, 2.837, 11.499], [7.351, 8.423, 13.17], [9.803, 4.416, 11.534], [1.323, 4.971, 6.14], [8.034, 4.657, 5.863], [4.728, 7.453, 6.286], [4.507, 6.543, 8.74], [7.152, 0.854, 8.987], [3.943, 8.838, 6.582], [2.564, 7.774, 10.207], [4.949, 4.838, 6.588], [10.048, 4.53, 9.946], [9.481, 3.463, 7.686], [6.614, 1.457, 5.79], [8.233, 0.871, 7.768], [0.058, 4.29, 5.4], [7.224, 9.898, 9.743], [3.397, 8.589, 12.662], [3.92, 7.894, 9.366], [1.112, 4.947, 7.768], [1.286, 8.006, 6.121], [0.274, 1.284, 11.45], [3.684, 2.516, 10.38], [4.82, 10.1, 6.156], [6.773, 6.34, 7.553], [6.84, 1.907, 12.848], [9.964, 7.762, 9.968], [9.26, 3.594, 6.069], [5.319, 1.043, 6.645], [2.531, 3.225, 9.422], [3.032, 6.211, 12.267], [3.835, 1.185, 11.219], [9.29, 6.03, 7.751], [9.034, 8.709, 6.042], [0.013, 8.662, 5.392], [8.076, 6.075, 6.67], [2.578, 8.879, 5.732], [1.52, 6.485, 5.643], [8.101, 0.973, 6.145], [6.437, 9.403, 12.292], [2.427, 7.631, 11.808], [9.937, 7.478, 11.568], [0.872, 7.917, 12.198], [3.565, 8.89, 8.161], [4.25, 2.17, 6.249], [5.091, 0.366, 10.738], [5.845, 3.84, 11.292], [7.005, 5.065, 24.554], [7.321, 3.944, 21.41], [4.293, 5.302, 24.654], [4.608, 8.587, 21.045], [7.343, 1.02, 17.986], [0.49, 9.901, 21.191], [9.696, 3.078, 20.381], [4.409, 1.399, 24.693], [8.317, -0.05, 24.696], [4.03, 1.685, 12.745], [2.723, 3.872, 21.53], [9.389, 8.334, 20.838], [8.423, 9.971, 20.128], [7.074, 6.992, 23.867], [1.511, 3.258, 23.084], [5.371, 7.015, 25.087], [10.59, 3.182, 24.673], [4.636, 5.478, 19.082], [3.991, 1.336, 15.653], [0.68, 3.17, 18.68], [5.585, 6.853, 20.887], [1.627, -0.088, 19.026], [8.441, 1.02, 22.33], [0.428, 5.238, 19.54], [9.667, 8.772, 24.489], [2.864, 6.628, 21.413], [4.111, 5.164, 20.968], [2.24, 6.98, 17.891], [9.84, 1.075, 20.761], [8.133, 7.75, 25.26], [8.42, 5.875, 22.723], [9.283, 4.802, 24.247], [5.8, 1.648, 23.26], [8.634, 10.09, 17.959], [2.823, 1.808, 23.612], [5.003, 5.089, 22.839], [1.54, 9.635, 17.154], [2.439, 4.714, 24.091], [3.088, -0.309, 24.853], [8.592, 8.705, 22.778], [6.495, 3.57, 23.105], [5.295, 7.016, 17.058], [3.372, 9.218, 22.568], [5.374, 8.779, 19.144], [10.366, 6.462, 24.733], [4.282, 8.628, 24.323], [6.268, 6.831, 18.883], [0.612, 0.759, 15.6], [4.74, 3.349, 25.168], [5.601, -0.291, 24.813], [8.128, 2.989, 24.152], [1.204, 9.681, 14.612], [0.237, 6.951, 21.508], [9.213, 4.97, 21.034], [8.366, 6.602, 20.03], [9.494, 1.494, 24.03], [4.785, 3.74, 16.434], [0.315, 0.044, 24.641], [1.422, 1.676, 19.996], [3.595, 2.28, 17.358], [6.937, -0.191, 23.188], [1.556, 7.078, 19.769], [7.73, 8.251, 17.829], [2.986, 7.042, 24.549], [1.796, -0.088, 23.12], [2.753, 8.825, 19.866], [1.402, 6.519, 23.342], [5.907, 8.463, 22.92], [0.456, 1.566, 22.556], [10.575, 4.684, 22.624], [0.944, 8.488, 23.456], [3.596, 0.457, 18.46], [7.88, 0.922, 14.43], [2.751, 6.345, 15.345], [10.156, 0.634, 18.758], [9.758, 1.58, 13.965], [3.896, 4.336, 11.747], [5.199, 2.582, 18.661], [7.619, 9.226, 14.568], [3.645, 5.457, 17.063], [4.156, 8.777, 15.241], [4.588, 4.682, 13.743], [5.733, 0.627, 19.413], [8.73, 8.246, 12.334], [3.25, 10.368, 13.986], [9.428, 5.923, 17.906], [1.109, 7.754, 15.724], [2.467, 3.922, 18.027], [3.817, 8.814, 17.367], [7.269, 5.411, 17.7], [8.43, 3.66, 11.806], [9.612, 3.718, 17.629], [9.302, 0.169, 16.161], [9.565, 6.913, 15.97], [5.659, -0.206, 21.417], [6.829, 3.223, 17.384], [4.236, 6.854, 13.942], [7.313, 7.264, 15.832], [5.167, 2.817, 14.409], [10.515, 8.201, 19.125], [6.968, 2.417, 15.514], [1.465, 1.801, 17.166]]}, "run_times": ["melt and quench of 2 cells with the learned potential PET-MAD, 64 runs (174 atoms): 2,977 to 5,186 s each on 4 vCPUs (AMD EPYC, Intel Xeon).", "r²SCAN relaxation in VASP, 128 runs (174 atoms): 2,202 to 7,858 s each on 16 vCPUs (AMD EPYC, Intel Xeon).", "HSE06 single point in VASP, 4 runs (174 atoms): 1,638 to 2,605 s each on 16 vCPUs (AMD EPYC, Intel Xeon)."]}